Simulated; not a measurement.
{"title": "Dissociative adsorption, on bare W(110): MoO₂Cl₂ dissociates at its bond to O", "sort": "dissociative adsorption", "process": "Steps of this sort occur in chemical vapour and atomic layer deposition. These molecules and this surface are one of many combinations that were calculated for comparison, and need not be a working process.", "equation": "MoO₂Cl₂ → MoOCl₂* + O*", "notation": "A star marks what is bound to the surface.", "surface": "bare W(110)", "molecules": ["MoO₂Cl₂, dichlorodioxomolybdenum"], "series": [{"series": "on several surfaces: MoO₂Cl₂ dissociates at its bond to O", "what_changes": "the surface", "here": "bare W(110)"}, {"series": "on bare W(110): MoO₂Cl₂ dissociates at its bond to L", "what_changes": "which ligand L reacts", "here": "O"}], "method": {"slab": "The slab was cut from the bulk crystal, with 4 atomic layers. The lowest 2 are held at the bulk's places. The cell has r²SCAN+rVV10's own lattice constants. For this record DFT relaxed all but the 32 held atoms of the slab's 64 (W₆₄), in a periodic cell of 10.95 by 10.95 Å at 109° (1.13 nm²) that is 25 Å high.", "dft": "Plane-wave PAW DFT in our DFT code, with a cutoff of 540 eV (around which the plane waves fade out), a 3×3 mesh of k-points centred on Γ, Gaussian smearing of 0.2 eV and a dipole correction. Each gas is one molecule in a box, at the same cutoff. Structures were converged on r²SCAN+rVV10's own forces, to 0.03 eV/Å unless a doubt says otherwise, by our optimiser, in which a learned potential only chooses the next point. Each energy is then a single point with a search for lower electronic states, magnetic ones included. The values in rev-vdW-DF2 and RPBE are such single points on r²SCAN+rVV10's structures, and not those methods' own minima or saddles. RPBE has no dispersion term, so can put a state that dispersion binds, as it does a large adsorbed molecule, far too high.", "search": "Paths were searched with the potential PET-MAD (PET-MAD-S 1.6, learned from r²SCAN without spin), with D3(BJ) added. From 8 choices of reacting atoms it relaxed 278 poses with the bonds half made, tried to climb from 44 of them to saddles, and drove the bonds from 20 other starts, and found 11 paths, repeats included. The choices were of these sorts: over one W atom; with the molecule's Mo brought to a W atom bonded to ten W, and its O to a W atom bonded to ten W; with only the ligand brought to a W atom bonded to ten W. A second learned potential made 179 further searches for saddles and relaxed 200 poses of the adsorbed gas. The path that is given began as the second potential's proposal. 4 of the lowest paths were then tried in DFT. The record gives one that runs downhill from the gas if there is one, and otherwise the lowest, preferring those without side reactions. Each saddle has a negative curvature in DFT, and was followed down on both sides. A lower path, or another reaction altogether, may exist. Any barrier between the gas and the path's start wasn't searched for in DFT.", "zero_point_terms": "They are harmonic, from the vibrations of 7 atoms at and around the reacting bonds, with all the others held. Each is for r²SCAN+rVV10's own states, and needn't suit a method whose value is between others.", "warnings": "The optimiser's points go through the program's interface for dynamics, which can warn of a trajectory's energy whenever the search jumps to an unrelated structure. A real change of electronic state at a given structure shows against its single point, and is then listed as a doubt."}, "known_errors": ["This sort of step missed our check against measurements. Against 10 barriers from the gas to the dissociation of H₂, CH₄ and NH₃ on elemental metals, derived from experiments, r²SCAN+rVV10 was off by 0.34 eV on average (55% of their mean size), and too low in 9. Of 24 differences over 0.3 eV between those cases, r²SCAN+rVV10 had the right sign in 24, and was off by 0.26 eV (35%) on average. Most of the references are for a rigid face, where ours relaxes. That of H₂ on Ru is on the way in from the gas, where ours is a later saddle. No precursor was checked.", "In 97 random steps of this kind, searched with one potential, a second search with twice the tries found a path more than 0.1 eV lower, or one with no barrier, in 16, where barriers averaged 0.9 eV. Three slower ones hadn't ended, and neither search can find a mechanism that wasn't among its routes.", "On our structures, mostly of non-metals, VASP's single points repeated 133 of r²SCAN+rVV10's barriers to 0.008 eV on average (1% of their mean size), and 159 reaction energies to 0.012 eV (1%). A finer k-mesh moved such values by under 0.01 eV on average (under 1%), and by 0.17 eV at most.", "Energies are electronic ones, extrapolated to no smearing, with no zero-point, thermal or entropy terms and no spin–orbit coupling. They hold for this slab and coverage, and the slab's size wasn't varied for this case."], "doubts": ["Some of these results are doubtful; see the notes after them."], "reacting_bonds": {"site_and_mechanism": "with the molecule's Mo brought to a W atom bonded to ten W, and its O to a W atom bonded to ten W", "bonds_to_break": ["Mo65–O66"], "pairs_that_the_search_drew_together": ["Mo65–W52", "O66–W64"]}, "outcome": "One saddle was found on the path.", "values": [{"quantity": "barrier, for a later part of the step", "definition": "The energy of the saddle less that of the path's start.", "eV": {"r²SCAN+rVV10": 0.02, "rev-vdW-DF2": 0.03, "RPBE": 0.02}, "agreement": "The slab's 2 methods with dispersion span 0.01 eV.", "zero_point_term_to_add_eV": {"r²SCAN+rVV10": -0.01}}, {"quantity": "saddle's energy from the gas, for a later part of the step", "definition": "The energy of the saddle less that of the reactants apart. It's negative where the saddle lies below the gas's level.", "eV": {"r²SCAN+rVV10": -5.29, "rev-vdW-DF2": -4.66, "RPBE": -2.75}, "agreement": "The slab's 2 methods with dispersion agree on the sign, and span 0.63 eV, or 12% of r²SCAN+rVV10's value. RPBE, without dispersion, has the same sign as r²SCAN+rVV10.", "zero_point_term_to_add_eV": {"r²SCAN+rVV10": -0.01}}, {"quantity": "reverse barrier, for a part of the step", "definition": "The energy of the saddle less that of the path's end.", "eV": {"r²SCAN+rVV10": 0.14, "rev-vdW-DF2": 0.15, "RPBE": 0.16}, "agreement": "The slab's 2 methods with dispersion span 0.01 eV, or 7% of r²SCAN+rVV10's value.", "zero_point_term_to_add_eV": {"r²SCAN+rVV10": -0.01}}, {"quantity": "adsorption energy", "definition": "The energy of the adsorbed complex less that of the reactants apart. It's negative where the gas binds, before it reacts. Only places near the reacting sites were searched.", "eV": {"r²SCAN+rVV10": -5.16, "rev-vdW-DF2": -4.6, "RPBE": -2.73}, "agreement": "The slab's 2 methods with dispersion agree on the sign, and span 0.56 eV, or 11% of r²SCAN+rVV10's value. RPBE, without dispersion, has the same sign as r²SCAN+rVV10.", "zero_point_term_to_add_eV": {"r²SCAN+rVV10": 0.0}}, {"quantity": "reaction energy", "definition": "The energy of the path's end less that of the reactants apart. It's negative where the step releases energy. The product is the minimum in which this path ends, and may not be the lowest.", "eV": {"r²SCAN+rVV10": -5.43, "rev-vdW-DF2": -4.81, "RPBE": -2.9}, "agreement": "The slab's 2 methods with dispersion agree on the sign, and span 0.62 eV, or 11% of r²SCAN+rVV10's value. RPBE, without dispersion, has the same sign as r²SCAN+rVV10.", "zero_point_term_to_add_eV": {"r²SCAN+rVV10": 0.0}}], "notes": ["In the potential, 3 of the 11 paths that were found reached the product with no saddle.", "No rate is given, since the barrier or the vibrations that were calculated don't support one."], "states": {"about": "All of these are r²SCAN+rVV10's, unless a key names another method. An atom's number is its place in the cell, and a bonded neighbour is any atom within about 1.3 times the sum of the covalent radii, which at a saddle can be a mere contact. Energies count from the surface before the step, with any arriving gas far away. An imaginary wavenumber is from DFT's curvature along a direction that the optimiser's model gave, so its size is a lower limit. Atoms' moments are Hirshfeld's. Where a molecule has no bound empty level, its LUMO is a state of its box. A d band's centre is taken from 10 eV below the Fermi level to 5 eV above. The dipole is the whole cell's, and is positive where its positive end is on top.", "in_order": [{"state": "the surface before the step", "is": "a minimum", "bonded_neighbours_Å": {"W52": "10 W at 2.68 to 3.16", "W64": "10 W at 2.68 to 3.16"}, "bader_charges_e": {"W52": -0.06, "W64": -0.06}, "work_function_eV": 4.99, "d_band_centres_from_the_fermi_level_eV": {"W52": -0.2, "W64": -0.2}, "dipole_e_Å": 0.06}, {"state": "the arriving gas", "is": "a molecule of MoO₂Cl₂", "lengths_Å": {"Mo65–O66": 1.68}, "bonded_neighbours_Å": {"Mo65": "O66 1.68, O67 1.68, Cl69 2.25, Cl68 2.25", "O66": "Mo65 1.68"}, "bader_charges_e": {"Mo65": 2.46, "O66": -0.75}, "homo_lumo_gap_eV": {"r²SCAN+rVV10": 4.18}}, {"state": "the adsorbed complex", "is": "a minimum off the path, the lowest that was found with the gas whole and none of the step's bonds parted, which may lie at another site", "energy_eV": -5.16, "lengths_Å": {"Mo65–O66": 1.86, "Mo65–W56": 2.42, "O67–W53": 1.95}, "bonded_neighbours_Å": {"W53": "O67 1.95, 10 W at 2.70 to 3.30, Mo65 2.86", "W56": "Mo65 2.42, 10 W at 2.61 to 3.18", "Mo65": "O67 1.86, O66 1.86, W56 2.42, W52 2.86, W53 2.86, Cl69 2.69, Cl68 2.69", "O66": "Mo65 1.86, W52 1.95", "O67": "Mo65 1.86, W53 1.95"}, "bader_charges_e": {"W53": 0.49, "W56": 0.07, "Mo65": 1.33, "O66": -1.02, "O67": -1.02, "sum over the atoms from the gas": -2.0}, "work_function_eV": 4.76, "dipole_e_Å": 0.19, "other_bonds_since_the_reactants": "W51–Cl69, W52–O66, W53–Mo65, W53–O67, W55–Cl69, W56–Mo65, W57–Cl68 and W60–Cl68 formed"}, {"state": "the path's start", "is": "a minimum", "energy_eV": -5.31, "lengths_Å": {"Mo65–O66": 2.61, "Mo65–W52": 2.42, "O66–W64": 2.04}, "bonded_neighbours_Å": {"W52": "O66 2.11, Mo65 2.42, 10 W at 2.62 to 3.21", "W64": "O66 2.04, 10 W at 2.67 to 3.20", "Mo65": "O67 1.89, Cl69 2.40, Cl68 2.65, W52 2.42, W56 2.65, W51 2.90", "O66": "W64 2.04, W52 2.11, W63 2.12"}, "bader_charges_e": {"W52": 0.34, "W64": 0.31, "Mo65": 1.04, "O66": -1.18, "sum over the atoms from the gas": -2.42}, "moments_muB": {"cell": 0.55, "W52": -0.05, "W64": 0.0, "Mo65": 0.54, "O66": 0.0}, "work_function_eV": 4.7, "dipole_e_Å": 0.23, "other_bonds_since_the_reactants": "W49–Cl68, W51–Mo65, W51–O67, W52–O66, W53–Cl68, W56–Mo65, W56–Cl69 and W63–O66 formed"}, {"state": "the saddle", "is": "a saddle", "energy_eV": -5.29, "lengths_Å": {"Mo65–O66": 2.93, "Mo65–W52": 2.47, "O66–W64": 2.02}, "imaginary_wavenumber_per_cm": 38, "bonded_neighbours_Å": {"W52": "O66 2.11, Mo65 2.47, 10 W at 2.65 to 3.21", "W64": "O66 2.02, 10 W at 2.66 to 3.20", "Mo65": "O67 1.89, W52 2.47, W56 2.54, W51 2.92, Cl69 2.48, Cl68 2.61", "O66": "W64 2.02, W63 2.08, W52 2.11"}, "bader_charges_e": {"W52": 0.36, "W64": 0.33, "Mo65": 0.97, "O66": -1.17, "sum over the atoms from the gas": -2.49}, "moments_muB": {"cell": 0.47, "W52": -0.06, "W64": -0.01, "Mo65": 0.49, "O66": 0.0}, "work_function_eV": 4.69, "dipole_e_Å": 0.24, "other_bonds_since_the_reactants": "W49–Cl68, W51–Mo65, W51–O67, W53–Cl68, W56–Mo65, W56–Cl69, W60–Cl69 and W63–O66 formed"}, {"state": "the path's end", "is": "a minimum", "energy_eV": -5.43, "lengths_Å": {"Mo65–O66": 3.19, "Mo65–W52": 2.5, "O66–W64": 2.01}, "bonded_neighbours_Å": {"W52": "O66 2.10, Mo65 2.50, 10 W at 2.73 to 3.16", "W64": "O66 2.01, 10 W at 2.64 to 3.20", "Mo65": "O67 1.92, W56 2.45, W52 2.50, W51 2.95, W53 3.42, Cl68 2.52, Cl69 2.69", "O66": "W64 2.01, W63 2.05, W52 2.10"}, "bader_charges_e": {"W52": 0.38, "W64": 0.33, "Mo65": 0.89, "O66": -1.16, "sum over the atoms from the gas": -2.57}, "work_function_eV": 4.78, "dipole_e_Å": 0.18, "other_bonds_since_the_reactants": "W51–Mo65, W51–O67, W52–O66, W53–Mo65, W53–Cl68, W56–Mo65, W56–Cl69, W60–Cl69 and 1 more formed"}]}, "structures": {"about": "Positions in Å of the reacting groups and the atoms that hold them, with the vacuum along +z. The slab is periodic in its plane, so two bonded atoms may be printed a cell apart. The minima and saddles are r²SCAN+rVV10's.", "the path's start": "W49 3.64 5.18 12.71; W51 5.56 -0.08 12.91; W52 4.51 2.55 12.55; W53 6.39 5.15 12.71; W56 7.28 2.60 12.72; W60 10.06 2.57 12.64; W63 2.75 0.01 12.68; W64 1.78 2.62 12.67; Mo65 5.57 2.21 14.70; O66 3.13 1.70 13.90; O67 5.39 0.33 14.78; Cl68 5.09 4.80 14.94; Cl69 7.90 2.44 15.20", "the saddle": "W49 3.65 5.18 12.70; W51 5.55 -0.07 12.92; W52 4.51 2.55 12.61; W53 6.39 5.16 12.71; W56 7.30 2.61 12.65; W60 10.05 2.56 12.67; W63 2.75 0.00 12.67; W64 1.76 2.62 12.66; Mo65 5.82 2.24 14.68; O66 3.07 1.67 13.87; O67 5.49 0.38 14.79; Cl68 5.30 4.78 15.01; Cl69 8.26 2.53 15.05", "the path's end": "W49 3.62 5.17 12.63; W51 5.54 -0.04 12.94; W52 4.52 2.58 12.70; W53 6.37 5.15 12.79; W56 7.34 2.61 12.59; W60 10.06 2.55 12.69; W63 2.75 0.01 12.67; W64 1.75 2.62 12.65; Mo65 6.06 2.30 14.66; O66 3.03 1.66 13.85; O67 5.55 0.46 14.79; Cl68 6.19 4.73 15.29; Cl69 8.71 2.63 14.86"}, "notes_on_the_results": {"doubts": ["Off the path, the search met a minimum at -5.47 eV in r²SCAN+rVV10, in which bonds have already changed (Mo65–Cl69 parted). So there may be an easier way, and no value counts from it.", "At the path's start Mo65–O66 parted already. No saddle was located for that, and one may lie higher.", "Another proposed path, which might be lower, came to nothing in DFT. It reacted in another way first.", "One of the potential's lowest adsorbed complexes reacted as DFT relaxed it, by this step or another, so there may be a way with no barrier, or a deeper well before the saddle.", "The barrier counts from the path's start, in which a bond has already changed, and which lies 0.16 eV below the whole adsorbed gas.", "The single point of the path's start has a force of 0.33 eV/Å, where the run that made its structure had 0.02. That run had no spin, and the single point has moments.", "The single point of the saddle has a force of 0.31 eV/Å, where the run that made its structure had 0.01. That run had no spin, and the single point has moments."]}, "run_times": ["search for the step's paths with the learned potential PET-MAD and D3(BJ) (69 atoms): 2,144 s on 16 vCPUs (AMD EPYC).", "first guesses at the step's saddles with the learned potential PET-MAD and D3(BJ) (69 atoms): 208 s on 16 vCPUs (AMD EPYC).", "searches for saddles and their ends with a learned potential, and not DFT, 3 runs (69 atoms): 34 to 221 s each on one shared H100.", "turning groups about their bonds, with no energies: 1 s on 4 vCPUs (AMD EPYC).", "relaxations with a learned potential, and not DFT, 2 runs (69 atoms): 43 to 46 s each on one shared H100.", "checks of the proposed structures with the learned potential PET-MAD and D3(BJ), 2 runs (69 atoms): 17 to 107 s each on 8 vCPUs (AMD EPYC).", "r²SCAN+rVV10 relaxation in our DFT code, with the learned potential PET-MAD choosing the steps, 9 runs (64 to 69 atoms): 88 to 823 s each on 16 vCPUs (AMD EPYC).", "r²SCAN+rVV10 single point in our DFT code, with a search for lower electronic states, 12 runs (64 to 69 atoms): 462 to 1,321 s each on 16 vCPUs (AMD EPYC).", "r²SCAN+rVV10 relaxation of a molecule in our DFT code, with the learned potential PET-MAD choosing the steps (5 atoms): 17 s on 8 vCPUs (AMD EPYC).", "r²SCAN+rVV10 single point of a molecule in our DFT code, with a search for lower electronic states (5 atoms): 25 s on 8 vCPUs (AMD EPYC).", "r²SCAN+rVV10 search for saddles and their ends in our DFT code, with the learned potential PET-MAD choosing the steps (69 atoms): 11,731 s on 16 vCPUs (AMD EPYC).", "search for the lowest product with the learned potential PET-MAD and D3(BJ) (69 atoms): 204 s on 16 vCPUs (AMD EPYC).", "rev-vdW-DF2 single point of a molecule in our DFT code, with a search for lower electronic states (5 atoms): 18 s on 8 vCPUs (AMD EPYC).", "RPBE single point of a molecule in our DFT code, with a search for lower electronic states (5 atoms): 9 s on 8 vCPUs (AMD EPYC).", "rev-vdW-DF2 single point in our DFT code, with a search for lower electronic states, 2 runs (64 to 69 atoms): 321 to 491 s each on 16 vCPUs (AMD EPYC, Intel Xeon).", "RPBE single point in our DFT code, with a search for lower electronic states, 2 runs (64 to 69 atoms): 256 to 290 s each on 16 vCPUs (AMD EPYC).", "rev-vdW-DF2 single points on 3 structures in our DFT code, with a search for lower electronic states (69 atoms): 413 s on 32 vCPUs (AMD EPYC).", "RPBE single points on 3 structures in our DFT code, with a search for lower electronic states (69 atoms): 405 s on 32 vCPUs (AMD EPYC).", "r²SCAN+rVV10 force constants by finite differences in our DFT code, 5 runs (64 to 69 atoms): 382 to 2,206 s each on 16 vCPUs (AMD EPYC).", "r²SCAN+rVV10 force constants by finite differences in our DFT code (5 atoms): 70 s on 8 vCPUs (AMD EPYC)."]}